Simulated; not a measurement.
{"formula": "GaAl7O12", "space_group": "R-3", "property": "Raman spectrum", "method": {"name": "harmonic modes at Γ, from force constants, Born charges and Raman tensors by perturbation theory in r²SCAN, with Placzek's formula for a powder's areas at 532 nm and 300 K, off resonance", "program": "The DFT code for the Raman tensors for the vibrations, the Born charges and the permittivity for the crystal's structure, with our own scripts for the modes, their symmetries and their areas", "known_error": "In our tests on 40 insulators, half of 110 measured Raman lines were met within 1.4%, and nine in ten within 7%; the line of largest area was the one that is measured strongest in 8 of 10 crystals (whose spectra we took from memory), and no efficiency was set against a measured one."}, "notes": ["Strongest means of largest area. Widths aren't calculated, and a narrow line may stand taller.", "Only a few kinds of bond are examined in naming a mode's motion, so it may also stretch others.", "The remaining notes are on the crystal's structure and ground state.", "The gap in r²SCAN is typically 20 to 30% too narrow, by our tests."], "structure": {"cell": {"a": 9.575, "c": 13.056}, "sites": [["Ga", "6c", 0, 0, 0.1435], ["Al", "6c", 0, 0, 0.3511], ["Al", "18f", 0.0017, 0.5011, 0.1475], ["Al", "18f", 0.0024, 0.5004, 0.3514], ["O", "18f", 0.0005, 0.347, 0.7513], ["O", "18f", 0.0025, 0.1565, 0.2523], ["O", "18f", 0.0138, 0.179, 0.5833], ["O", "18f", 0.0139, 0.8276, 0.0815]], "relaxed_in": "r²SCAN", "starting_structure": "an ordered model of a disordered alloy, made by putting other elements into a structure from the Materials Project or the Crystallography Open Database and relaxing it with the learned potential PET-OMat"}, "values": {"lines_allowed_by_symmetry": 40, "strongest_line_cm-1": 758, "strongest_line_percent_of_area": 25, "strongest_line_efficiency_1e-9_per_cm_per_sr": 4.4, "total_efficiency_1e-9_per_cm_per_sr": 17, "lines": [{"frequency_cm-1": 177, "symmetry": "Ag", "area_percent_of_strongest": 11, "kinetic_energy_and_motion": "Ga 64%, Al 20%, O 16%"}, {"frequency_cm-1": 188, "symmetry": "Eg", "area_percent_of_strongest": 4, "kinetic_energy_and_motion": "Ga 62%, Al 23%, O 16%"}, {"frequency_cm-1": 232, "symmetry": "Eg", "area_percent_of_strongest": 2, "kinetic_energy_and_motion": "Al 53%, O 35%"}, {"frequency_cm-1": 247, "symmetry": "Ag", "area_percent_of_strongest": 6, "kinetic_energy_and_motion": "Al 67%, O 17%, Ga 16%"}, {"frequency_cm-1": 258, "symmetry": "Ag", "area_percent_of_strongest": 1, "kinetic_energy_and_motion": "Al 62%, O 38%"}, {"frequency_cm-1": 269, "symmetry": "Eg", "area_percent_of_strongest": "<1", "kinetic_energy_and_motion": "Al 72%, O 27%"}, {"frequency_cm-1": 291, "symmetry": "Ag", "area_percent_of_strongest": 5, "kinetic_energy_and_motion": "Al 86%"}, {"frequency_cm-1": 329, "symmetry": "Eg", "area_percent_of_strongest": "<1", "kinetic_energy_and_motion": "Al 66%, O 26%"}, {"frequency_cm-1": 329, "symmetry": "Ag", "area_percent_of_strongest": 9, "kinetic_energy_and_motion": "Al 78%, O 17%"}, {"frequency_cm-1": 358, "symmetry": "Eg", "area_percent_of_strongest": 1, "kinetic_energy_and_motion": "O 61%, Al 39%"}, {"frequency_cm-1": 359, "symmetry": "Ag", "area_percent_of_strongest": 30, "kinetic_energy_and_motion": "O 76%, Al 24%"}, {"frequency_cm-1": 371, "symmetry": "Eg", "area_percent_of_strongest": 8, "kinetic_energy_and_motion": "O 94%"}, {"frequency_cm-1": 383, "symmetry": "Eg", "area_percent_of_strongest": 6, "kinetic_energy_and_motion": "O 83%, Al 16%"}, {"frequency_cm-1": 385, "symmetry": "Ag", "area_percent_of_strongest": 6, "kinetic_energy_and_motion": "O 66%, Al 33%"}, {"frequency_cm-1": 400, "symmetry": "Ag", "area_percent_of_strongest": 26, "kinetic_energy_and_motion": "Al 75%, O 23%"}, {"frequency_cm-1": 409, "symmetry": "Eg", "area_percent_of_strongest": 3, "kinetic_energy_and_motion": "Al 53%, O 44%"}, {"frequency_cm-1": 434, "symmetry": "Eg", "area_percent_of_strongest": 3, "kinetic_energy_and_motion": "O 57%, Al 41%"}, {"frequency_cm-1": 440, "symmetry": "Eg", "area_percent_of_strongest": 1, "kinetic_energy_and_motion": "O 57%, Al 43%"}, {"frequency_cm-1": 444, "symmetry": "Ag", "area_percent_of_strongest": 7, "kinetic_energy_and_motion": "O 58%, Al 41%"}, {"frequency_cm-1": 465, "symmetry": "Ag", "area_percent_of_strongest": 22, "kinetic_energy_and_motion": "O 62%, Al 35%"}, {"frequency_cm-1": 465, "symmetry": "Eg", "area_percent_of_strongest": 2, "kinetic_energy_and_motion": "O 62%, Al 37%"}, {"frequency_cm-1": 513, "symmetry": "Ag", "area_percent_of_strongest": 1, "kinetic_energy_and_motion": "Al 53%, O 44%; stretches Al–O"}, {"frequency_cm-1": 527, "symmetry": "Eg", "area_percent_of_strongest": 3, "kinetic_energy_and_motion": "Al 49%, O 49%; stretches Al–O"}, {"frequency_cm-1": 529, "symmetry": "Ag", "area_percent_of_strongest": 13, "kinetic_energy_and_motion": "O 97%"}, {"frequency_cm-1": 537, "symmetry": "Ag", "area_percent_of_strongest": 3, "kinetic_energy_and_motion": "O 88%; stretches Al–O"}, {"frequency_cm-1": 545, "symmetry": "Eg", "area_percent_of_strongest": 2, "kinetic_energy_and_motion": "O 75%, Al 25%; stretches Al–O"}, {"frequency_cm-1": 559, "symmetry": "Eg", "area_percent_of_strongest": 1, "kinetic_energy_and_motion": "Al 68%, O 30%"}, {"frequency_cm-1": 605, "symmetry": "Ag", "area_percent_of_strongest": 8, "kinetic_energy_and_motion": "O 87%; stretches Al–O"}, {"frequency_cm-1": 614, "symmetry": "Eg", "area_percent_of_strongest": 1, "kinetic_energy_and_motion": "O 76%, Al 23%; stretches Al–O"}, {"frequency_cm-1": 620, "symmetry": "Eg", "area_percent_of_strongest": 2, "kinetic_energy_and_motion": "O 82%, Al 17%; stretches Al–O"}, {"frequency_cm-1": 628, "symmetry": "Ag", "area_percent_of_strongest": 1, "kinetic_energy_and_motion": "O 77%, Al 23%; stretches Al–O"}, {"frequency_cm-1": 635, "symmetry": "Ag", "area_percent_of_strongest": 21, "kinetic_energy_and_motion": "O 97%; stretches Al–O"}, {"frequency_cm-1": 653, "symmetry": "Eg", "area_percent_of_strongest": 1, "kinetic_energy_and_motion": "O 82%, Al 17%"}, {"frequency_cm-1": 656, "symmetry": "Ag", "area_percent_of_strongest": 10, "kinetic_energy_and_motion": "O 76%, Al 24%"}, {"frequency_cm-1": 741, "symmetry": "Eg", "area_percent_of_strongest": 22, "kinetic_energy_and_motion": "O 89%; stretches Al–O"}, {"frequency_cm-1": 746, "symmetry": "Eg", "area_percent_of_strongest": 8, "kinetic_energy_and_motion": "O 77%, Al 21%; stretches Al–O"}, {"frequency_cm-1": 747, "symmetry": "Ag", "area_percent_of_strongest": 12, "kinetic_energy_and_motion": "O 82%, Al 17%; stretches Al–O"}, {"frequency_cm-1": 752, "symmetry": "Ag", "area_percent_of_strongest": 23, "kinetic_energy_and_motion": "O 92%; stretches Al–O"}, {"frequency_cm-1": 758, "symmetry": "Ag", "area_percent_of_strongest": 100, "kinetic_energy_and_motion": "O 76%, Al 24%"}, {"frequency_cm-1": 764, "symmetry": "Eg", "area_percent_of_strongest": 8, "kinetic_energy_and_motion": "O 79%, Al 21%"}], "optical_modes_by_where_symmetry_allows_them": {"Raman": "20Ag + 20Eg", "infrared": "19Au + 19Eu"}, "mean_electronic_permittivity": 3.16}, "ground_state": {"method": "r²SCAN", "program": "dft", "energy_above_hull_meV_per_atom": 8, "magnetic_order": "none"}, "notes_on_the_results": {"notes": ["In the vibration at 758 cm⁻¹, with the largest move of an atom taken as 0.1 Å, the first-order changes of length include −0.07 to +0.08 Å for Al–O (1.85 to 1.99 Å long, and changing most at 1.86) and −0.10 to −0.07 Å for Ga–O (1.90 to 2.06 Å long, and changing most at 1.90).", "A separate calculation of its harmonic spectrum, by frozen waves, found no imaginary mode at its own wavevectors.", "The structure was relaxed with older ones. The vibrations, the Born charges and the permittivity have the older ones too."]}, "run_times": {"this_property": ["r²SCAN DFPT Γ-point phonons, permittivity and Born charges with their ground state (40 atoms, 32 k-points, further k-points of its own for the field's response): 69 s on 16 vCPUs (AMD EPYC).", "r²SCAN DFPT Raman tensors and χ⁽²⁾ with their ground state (40 atoms, 3×3×3 k-mesh, further k-points of its own for the field's response): 3.5 min on 16 vCPUs (Intel Xeon).", "Together these used 75 vCPU-minutes."]}}